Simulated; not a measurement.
{"formula": "NaAgPb2Br6", "space_group": "R3", "property": "Bader charges", "method": {"name": "r²SCAN+rVV10, with Bader's analysis of the density", "program": "our DFT code", "known_error": "In our tests on over 100 crystals, our DFT code's and VASP's mean charges of an element differed by 0.01 e in the median, and by about 0.3 e at most, in perchlorates, where our DFT code's match a calculation with all the electrons."}, "notes": ["A Bader charge is not an oxidation state: in a salt it's usually smaller, and in an alloy it also counts how the atoms share the space.", "Our own script averages the atoms' charges, and gives any maximum of the density on a bond between two like atoms of a non-metal or metalloid to those atoms.", "The values leave out spin–orbit coupling.", "The remaining notes are on the crystal's structure and ground state.", "r²SCAN+rVV10 puts Cu's and Ag's filled d levels too high, so such a compound's gap is typically 1 to 2 eV too narrow, and can close.", "With spin–orbit coupling a gap in r²SCAN+rVV10 is usually too narrow, so it needn't be nearer the real one than the gap without."], "structure": {"cell": {"a": 7.444, "c": 19.88}, "sites": [["Na", "3a", 0, 0, 0], ["Ag", "3a", 0, 0, 0.499], ["Pb", "3a", 0, 0, 0.1947], ["Pb", "3a", 0, 0, 0.6941], ["Br", "9b", 0.0118, 0.3725, 0.7619], ["Br", "9b", 0.024, 0.7086, 0.5937]], "relaxed_in": "r²SCAN+rVV10", "starting_structure": "a calculated one from the Alexandria database"}, "values": {"mean_charges_e": {"Na": 0.87, "Ag": 0.54, "Pb": 1.22, "Br": -0.64}, "mean_basin_volumes_Å3": {"Na": 9.4, "Ag": 20.4, "Pb": 25.9, "Br": 38.7}}, "ground_state": {"method": "r²SCAN+rVV10", "program": "our DFT code", "energy_above_hull_meV_per_atom": 36, "magnetic_order": "none"}, "run_times": {"this_property": ["Our DFT code, r²SCAN+rVV10 single point with Bader charges (10 atoms, 5×5×5 k-mesh): 37 s on 4 vCPUs (AMD EPYC)."]}}